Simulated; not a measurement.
{"property": "binding energies and charge levels of a defect pair", "host": "In₀.₅Ga₀.₅As, with In and Ga in alternate (001) planes (the real alloy is mostly random)", "formula": "InGaAs2", "space_group": "P-4m2", "defect": "S on a site of As next to an interstitial H", "symbol": "S_As–H_i", "method": "The defects' values and the gaps are calculated by DFT, and not measured. The main ones are the hybrid HSE06's, with r²SCAN's beside them where those were obtained. The program is the DFT code (and for some runs version 0.2.0), a plane-wave PAW code, at 420 eV, with one mean-value k-point in each supercell. In every functional the cell is held at r²SCAN's lattice, and the host's sites and the distances between them are r²SCAN's. At each charge r²SCAN relaxed many starts in the small cell (sites, bonds made or broken, spins and random moves), and the best of those in the main cell. HSE06 then relaxed the best few at the charges that might be stable, with further starts where a carrier might settle on one atom. In the main cell the lowest states' energies add r²SCAN's change from that k-point to a 2×2×2 mesh. Charged cells have Kumagai and Oba's correction (Phys. Rev. B 89, 195205), by our own code, with the static permittivity. Band edges are the perfect crystal's in the same functional, a hybrid's from a coarse mesh plus r²SCAN's change to a fine one, and they aren't shifted to the measured gap. As a check of the size, r²SCAN's lowest structures were relaxed again in the large cell. There is no spin–orbit coupling, dispersion term or vibrational energy. Each run's spin is collinear and fixed. Open shells with no net spin were tried only on dangling bonds in a covalent crystal, or where some moments had turned over by themselves. Holes on separate anions were mostly tried only with parallel spins, so their net spin is undecided.", "known_error": "Against 60 measured levels of pairs, most of them in Si and none a deep one in an oxide, this method's HSE06 missed by 0.09 eV on average and by at most 0.42, so close levels or spins may be in the wrong order, and 14 of the 60 came out metastable or at or beyond a band's edge. Against 18 measured binding energies HSE06 missed by 0.21 eV on average and by at most 0.74, nearly always binding too strongly. Other functionals' values weren't checked against measurements. Levels in wide-gap oxides and nitrides are probably less sure, since they move with the share of exact exchange. The large cell moved about 95% of r²SCAN's levels and bindings by 0.09 eV or less, though it tends to move a layered host's further. Searching 61 defects again, with three times the random moves, found a lower state in HSE06 for 5 of them, by 0.2 to 0.5 eV, and at 7 of 183 stable charges.", "definitions": "The two parts are nearest neighbours of their kinds of site, and an interstitial lies beside its partner or on an atom beside it. A binding energy is the separate parts' energy less the pair's, so it's positive where they attract. At a fixed charge the parts share it in the cheapest way that their counted states allow, which may leave a hole (h⁺) or an electron (e⁻) to the crystal. At a given Fermi level each has its own stable charge, and electrons come and go at that level. A neutral defect is the lowest of its neutral state and its charged ones with their carriers given to the crystal, at the band's edge or self-trapped. Each charge has the lowest sites, shape and spin that were found for it, so a level may join states on unlike sites. Levels are thermodynamic. Stable charges, structures and unlabelled values are HSE06's. A level at or just beyond an edge is of a localised state, and may lie inside the real gap, above all where HSE06's is too narrow. Another functional's values are for the same charges, from its own valence band, and may lie outside its own gap. They're left out where no such state was obtained in it, or its lowest isn't counted. A state isn't counted if a carrier has over 30% of its weight spread on the far half of the atoms, so shallow, hydrogen-like levels are missing, and such a donor or acceptor shows as charged across the gap. Nor is one in which the host breaks down at an extreme charge, by joining its anions with more holes than the parts bring or by further atoms leaving their sites, though most that have a milder charge's shape do count, as do most pairs with v_O at +2. Such states weren't searched in full. A state's energy is its cell's less the perfect cell's, with its electrons exchanged at the valence band's top and no reservoir for its atoms. Its nearest atoms are in Å from its middle. An atom's moment is the spin in its share of the cell, which can be a neighbour's dangling bond's. A small v is a vacancy.", "notes_with_values_in_HSE06_unless_they_name_another_method": [], "band_gap_eV": {"HSE06": 0.63, "r2SCAN": 0.29}, "binding_energies": {"at_fixed_charge": [{"reaction": "S_As(+1) + H_i(+1) → S_As–H_i(+2)", "binding_eV": {"HSE06": -0.32, "r2SCAN": -0.32, "r2SCAN_in_the_large_cell": -0.32}}, {"reaction": "S_As(+1) + H_i(+1) + 2 e⁻ → S_As–H_i(0)", "binding_eV": {"HSE06": 0.38}}], "by_fermi_level_in_HSE06": [{"fermi_level": "the valence band's top", "reaction": "S_As(+1) + H_i(+1) → S_As–H_i(+2)", "binding_eV": {"HSE06": -0.32}}, {"fermi_level": "mid-gap", "reaction": "S_As(+1) + H_i(+1) + 2 e⁻ → S_As–H_i(0)", "binding_eV": {"HSE06": -0.24}}, {"fermi_level": "the conduction band's bottom", "reaction": "S_As(+1) + H_i(+1) + 2 e⁻ → S_As–H_i(0)", "binding_eV": {"HSE06": 0.38}}], "between_neutral_defects_in_HSE06": {"binding_eV": {"HSE06": 0.38}, "with_their_carriers_in_the_crystal": ["S_As(+1)", "H_i(+1)"]}}, "stable_charges_in_HSE06": [2, 0], "charge_transition_levels": [{"transition": "(+2/0)", "above_valence_band_eV": {"HSE06": 0.27, "r2SCAN": 0.06, "r2SCAN_in_the_large_cell": 0.06}, "below_conduction_band_in_HSE06_eV": 0.35}], "parts_alone": {"S_As": {"stable_charges_in_HSE06": [1], "charge_transition_levels": []}, "H_i": {"stable_charges_in_HSE06": [1], "charge_transition_levels": []}}, "states": [{"method": "HSE06, with r²SCAN's change to the finer mesh in its energy", "charge": 2, "stable_for_fermi_levels_eV": [0.0, 0.27], "net_spin_μB": 0, "structure": "One S lies on a 4-fold site of As, with 2 Ga at 2.37 to 2.55 Å and 2 In at 2.70 Å. One H lies between the sites, with 1 As at 1.54 Å. Those two atoms are 3.46 Å apart. Of the host's other atoms, these have drawn apart: Ga–As from 2.48 to 3.52 Å.", "energy_eV": {"HSE06": 3938.791}, "of_which_Kumagai_Oba_correction_eV": 0.305, "nearest_atoms": ["S -1.70 0.01 -0.33", "H 1.70 -0.01 0.33", "As 2.93 0.00 -0.59", "Ga -0.01 0.01 1.34", "Ga -3.82 0.00 1.08", "In -1.62 -2.13 -1.97", "In -1.62 2.15 -1.98", "Ga 4.80 0.00 1.06", "As 0.42 -2.12 2.41", "As 0.43 2.13 2.41", "In 2.59 -2.18 -2.02", "In 2.59 2.19 -2.02"], "next_state_found": {"method": "HSE06, with r²SCAN's change to the finer mesh in its energy", "higher_by_eV": {"HSE06": 0.04}, "net_spin_μB": 0, "structure": "One H lies between the sites, with 1 As at 1.54 Å. One S lies on a 4-fold site of As, with 2 Ga at 2.38 to 2.63 Å and 2 In at 2.67 to 2.69 Å. Those two atoms are 3.16 Å apart. Of the host's other atoms, these have drawn apart: Ga–As from 2.48 to 3.50 Å."}}, {"method": "HSE06, with r²SCAN's change to the finer mesh in its energy", "charge": 1, "stable_for_fermi_levels_eV": null, "net_spin_μB": 1, "structure": "One S lies 0.61 Å from a 4-fold site of As, with 1 H at 1.61 Å, 1 Ga at 2.45 Å and 2 In at 2.63 Å. One H lies between the sites, with 1 S at 1.61 Å and 1 Ga at 1.80 Å. Those two atoms are 1.61 Å apart. Its largest moments, in μB, are 0.30 on S, 0.24 on H and 0.15 on Ga.", "energy_eV": {"HSE06": 3939.5}, "of_which_Kumagai_Oba_correction_eV": 0.07}, {"method": "HSE06, with r²SCAN's change to the finer mesh in its energy", "charge": 0, "stable_for_fermi_levels_eV": [0.27, 0.63], "net_spin_μB": 0, "structure": "One S lies on a 4-fold site of As, with 1 Ga at 2.37 Å and 2 In at 2.55 Å. One H lies between the sites, with 1 Ga at 1.62 Å. Those two atoms are 5.28 Å apart.", "energy_eV": {"HSE06": 3939.339}, "of_which_Kumagai_Oba_correction_eV": 0, "nearest_atoms": ["S 2.17 0.00 -1.50", "H -2.17 0.00 1.50", "Ga -0.92 0.00 0.49", "Ga 4.11 0.00 -0.14", "In -2.17 2.09 2.90", "In -2.17 -2.09 2.90", "In 2.05 -2.04 -3.02", "In 2.05 2.04 -3.02", "Ga -4.31 0.00 -0.08", "As -4.26 2.08 1.30", "As -4.26 -2.09 1.30", "As -2.17 0.00 4.50", "As -2.30 0.00 -1.52", "As -0.07 -2.16 1.32", "As -0.07 2.16 1.32"], "next_state_found": {"method": "HSE06, with r²SCAN's change to the finer mesh in its energy", "higher_by_eV": {"HSE06": 0.08}, "net_spin_μB": 0, "structure": "One H lies between the sites, with 1 Ga at 1.54 Å. One S lies between the sites, with 1 Ga at 2.32 Å, 1 H at 2.41 Å and 2 In at 2.52 Å. A 4-fold site of As is empty, 1.28 Å from the H and 1.16 Å from the S. Those two atoms are 2.41 Å apart."}}], "search": {"charges_tried": [-2, -1, 0, 1, 2, 3, 4], "r2SCAN_relaxations_in_the_small_cell": 488, "r2SCAN_relaxations_in_the_main_cell": 33, "HSE06_relaxations": 11}, "host_crystal": {"lattice": "relaxed in r²SCAN", "primitive_cell_Å": ["4.1527 0.0000 0.0000", "0.0000 4.1527 0.0000", "0.0000 0.0000 5.9236"], "atoms_Å": ["In 0.0000 0.0000 0.0000", "Ga 2.0764 2.0764 2.9618", "As 0.0000 2.0764 1.5987", "As 2.0764 0.0000 4.3249"], "static_permittivity_in_r2SCAN_xx_yy_zz": [13.7, 13.7, 13.3], "supercells": {"small": {"atoms": 64, "nearest_image_Å": 11.7}, "main": {"atoms": 216, "nearest_image_Å": 17.6, "matrix": [[3, -3, 0], [3, 3, 0], [0, 0, 3]], "k_point": [0.23, -0.23, -0.25]}, "large": {"atoms": 408, "nearest_image_Å": 24.2}}}, "run_times": ["search of many r²SCAN relaxations, four at a time, in the small cell, 11 runs (64 to 65 atoms): 1,259 to 4,674 s each on 16 vCPUs (AMD EPYC).", "r²SCAN relaxation, in the main cell, 34 runs: 7 to 22 s each on one H100.", "HSE06 band edges, in the primitive cell (4 atoms): 13 s on 32 vCPUs (AMD EPYC).", "r²SCAN band edges, in the primitive cell, 2 runs (4 atoms): 5 to 14 s each on 32 vCPUs (AMD EPYC).", "HSE06 relaxation, in the main cell, 12 runs: 20 to 67 s each on one H100.", "r²SCAN single point, in the main cell on 2×2×2 k-points, 19 runs: 12 to 23 s each on one H100.", "r²SCAN single point, in the main cell, 7 runs: 6 to 9 s each on one H100.", "r²SCAN relaxation, in the large cell, 3 runs: 15 to 19 s each on one H100."]}